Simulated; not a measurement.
{"formula": "LiBa4Mo2N7", "space_group": "P2/c", "property": "electric field gradients and quadrupole couplings", "method": {"name": "r²SCAN", "program": "dft", "known_error": "In our tests on 74 crystals, 83 quadrupole couplings of various elements lay typically 10% from the measured ones, and within 25% four times in five, though small ones can be far off."}, "notes": ["The gradients are for atoms at rest. Vzz is the tensor's principal value of largest size. A coupling is the size of eQVzz/h, for the isotope's tabulated quadrupole moment Q (Stone, IAEA, INDC(NDS)-0833, 2021). A site's number counts its element's sites in the structure's order.", "The remaining notes are on the crystal's structure and ground state.", "The gap in r²SCAN is typically 20 to 30% too narrow, by our tests."], "caution": "Some of these results are doubtful; see the notes after them.", "values": {"sites": {"Li": {"Vzz_1e21_V_per_m2": 0.27, "asymmetry": 0.34, "isotope": "7Li", "quadrupole_coupling_size_MHz": 0.265, "highest_NQR_line_MHz": 0.135}, "Ba1": {"Vzz_1e21_V_per_m2": 7.91, "asymmetry": 0.6, "isotope": "137Ba", "quadrupole_coupling_size_MHz": 45.1, "highest_NQR_line_MHz": 23.9}, "Ba2": {"Vzz_1e21_V_per_m2": -14.9, "asymmetry": 0.06, "isotope": "137Ba", "quadrupole_coupling_size_MHz": 85.0, "highest_NQR_line_MHz": 42.5}, "Ba3": {"Vzz_1e21_V_per_m2": -11.8, "asymmetry": 0.43, "isotope": "137Ba", "quadrupole_coupling_size_MHz": 67.2, "highest_NQR_line_MHz": 34.6}, "Ba4": {"Vzz_1e21_V_per_m2": 15.3, "asymmetry": 0.81, "isotope": "137Ba", "quadrupole_coupling_size_MHz": 87.2, "highest_NQR_line_MHz": 48.1}, "Ba5": {"Vzz_1e21_V_per_m2": 9.84, "asymmetry": 0.55, "isotope": "137Ba", "quadrupole_coupling_size_MHz": 56.2, "highest_NQR_line_MHz": 29.5}, "Mo1": {"Vzz_1e21_V_per_m2": -4.21, "asymmetry": 0.83, "isotope": "95Mo", "quadrupole_coupling_size_MHz": 2.24, "highest_NQR_line_MHz": 0.61}, "Mo2": {"Vzz_1e21_V_per_m2": -4.28, "asymmetry": 0.09, "isotope": "95Mo", "quadrupole_coupling_size_MHz": 2.28, "highest_NQR_line_MHz": 0.682}, "N1": {"Vzz_1e21_V_per_m2": -0.68, "asymmetry": 0.92, "Vzz_axis": "at 44° to its shortest bond (to Mo)", "isotope": "14N", "quadrupole_coupling_size_MHz": 0.337, "highest_NQR_line_MHz": 0.33}, "N2": {"Vzz_1e21_V_per_m2": 0.24, "asymmetry": 0.94, "Vzz_axis": "along b", "isotope": "14N", "quadrupole_coupling_size_MHz": 0.119, "highest_NQR_line_MHz": 0.118}, "N3": {"Vzz_1e21_V_per_m2": 2.5, "asymmetry": 0.96, "Vzz_axis": "at 80° to its shortest bond (to Mo)", "isotope": "14N", "quadrupole_coupling_size_MHz": 1.23, "highest_NQR_line_MHz": 1.22}, "N4": {"Vzz_1e21_V_per_m2": -1.71, "asymmetry": 0.99, "isotope": "14N", "quadrupole_coupling_size_MHz": 0.846, "highest_NQR_line_MHz": 0.844}, "N5": {"Vzz_1e21_V_per_m2": -3.15, "asymmetry": 0.68, "Vzz_axis": "towards a neighbouring Mo", "isotope": "14N", "quadrupole_coupling_size_MHz": 1.56, "highest_NQR_line_MHz": 1.43}, "N6": {"Vzz_1e21_V_per_m2": 2.65, "asymmetry": 0.75, "Vzz_axis": "at 82° to its shortest bond (to Mo)", "isotope": "14N", "quadrupole_coupling_size_MHz": 1.31, "highest_NQR_line_MHz": 1.23}, "N7": {"Vzz_1e21_V_per_m2": 2.59, "asymmetry": 0.5, "Vzz_axis": "at 81° to its shortest bond (to Mo)", "isotope": "14N", "quadrupole_coupling_size_MHz": 1.28, "highest_NQR_line_MHz": 1.12}, "N8": {"Vzz_1e21_V_per_m2": 2.68, "asymmetry": 0.89, "Vzz_axis": "at 81° to its shortest bond (to Mo)", "isotope": "14N", "quadrupole_coupling_size_MHz": 1.32, "highest_NQR_line_MHz": 1.29}}}, "structure": {"cell": {"a": 10.401, "b": 6.456, "c": 17.253, "beta": 117.31}, "sites": [["Li", "4g", 0.1352, 0.0367, 0.2604], ["Ba", "2e", 0, 0.5112, 0.25], ["Ba", "2f", 0.5, 0.8089, 0.25], ["Ba", "4g", 0.1972, 0.3511, 0.1208], ["Ba", "4g", 0.2408, 0.2202, 0.4843], ["Ba", "4g", 0.3465, 0.2717, 0.9251], ["Mo", "4g", 0.019, 0.1695, 0.5985], ["Mo", "4g", 0.4526, 0.2726, 0.3461], ["N", "2a", 0, 0, 0], ["N", "2f", 0.5, 0.2582, 0.25], ["N", "4g", 0.0682, 0.0268, 0.8473], ["N", "4g", 0.0743, 0.4217, 0.934], ["N", "4g", 0.2079, 0.2185, 0.6758], ["N", "4g", 0.2565, 0.3145, 0.307], ["N", "4g", 0.444, 0.4878, 0.0831], ["N", "4g", 0.4807, 0.0333, 0.0908]], "relaxed_in": "r²SCAN", "starting_structure": "a measured one from the Crystallography Open Database"}, "ground_state": {"method": "r²SCAN", "program": "dft", "energy_above_hull_meV_per_atom": 0, "magnetic_order": "none"}, "notes_on_the_results": {"notes": ["By Löwdin's projections, N5's p orbital along the axis of Vzz holds 1.38 electrons, and the two across it 1.36 each on average; N6's p orbital along the axis of Vzz holds 1.34 electrons, and the two across it 1.42 each on average; N8's p orbital along the axis of Vzz holds 1.31 electrons, and the two across it 1.39 each on average. These counts move charge from anions to cations, so they compare only between sites with like neighbours, and to about 0.03 electron. In our tests an imbalance of under 0.2 electron followed the gradient poorly.", "Where the asymmetry is near 1, Vzz's sign and axis say little."]}, "run_times": {"this_property": ["r²SCAN single point with electric field gradients (56 atoms, 36 k-points): 24 s on 16 vCPUs (AMD EPYC).", "r²SCAN single point (56 atoms, 36 k-points): 52 s on 16 vCPUs (AMD EPYC).", "Together these used 20 vCPU-minutes."]}}